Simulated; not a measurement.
{"formula": "LiHgSCl", "space_group": "R3m", "property": "band gap", "method": {"name": "HSE06, without phonons or spin–orbit coupling, but for the values that name the coupling", "program": "dft", "known_error": "In our tests on 150 semiconductors to which it gave 1 to 4 eV, HSE06 missed the measured gap by 0.3 eV on average, and was up to about 1 eV too narrow in ionic ones."}, "notes": ["The change that spin–orbit coupling makes to the gap is from HSE06 made self-consistent with it."], "values": {"band_gap_eV": 1.46, "gap_type": "direct", "valence_top_at": "Γ", "conduction_bottom_at": "Γ", "least_direct_gap_eV": 1.46, "band_gap_with_spin_orbit_eV": 1.45, "least_direct_gap_with_spin_orbit_eV": 1.45}, "structure": {"cell": {"a": 4.156, "c": 19.087}, "sites": [["Li", "3a", 0, 0, 0], ["Hg", "3a", 0, 0, 0.4907], ["S", "3a", 0, 0, 0.1288], ["Cl", "3a", 0, 0, 0.64]], "relaxed_in": "r²SCAN+rVV10", "starting_structure": "a calculated one from the Alexandria database"}, "ground_state": {"method": "r²SCAN+rVV10", "program": "dft", "energy_above_hull_meV_per_atom": 110, "band_gap_eV": 0.81, "band_gap_with_spin_orbit_eV": 0.77, "magnetic_order": "none"}, "run_times": {"this_property": ["HSE06 single point with band energies (4 atoms, 196 k-points, bands at 1 k-point): 13 s on 16 vCPUs (Intel Xeon).", "HSE06 single point (4 atoms, 49 k-points): 2 s on 16 vCPUs (AMD EPYC).", "HSE06+SOC single point (4 atoms, 49 k-points): 6 s on 16 vCPUs (AMD EPYC).", "Together these used 5.6 vCPU-minutes."]}}